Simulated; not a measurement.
{"formula": "Y10Ge3Sb3", "space_group": "P-62m", "property": "orbital make-up of the electronic states", "method": {"name": "r²SCAN, with Löwdin's projections of the states", "program": "our DFT code", "known_error": "In our tests on 61 crystals, our DFT code and VASP agreed within 0.05 eV on a centre and 1 point on a share nine times in ten, but another choice of orbitals often changes a share by 10 to 60% of itself, and typically moves a centre by 0.1 eV, or by 0.3 for an early metal's d and 0.7 for a metal's p."}, "notes": ["Our DFT code projects the states on free atoms' orbitals, made orthogonal by Löwdin's method, and our own script averages over energy, so counts and shares are approximate.", "A shell's centre is the mean energy of the middle 80% of its filled states, over all its element's atoms, and its marks are the means around their 10% and 90% points. Its count includes its share of the bonds, so a formally empty shell has one too.", "Energies are from the Fermi level, and states are counted down to −17 eV. A shell may have gaps between its marks, so its centre is a mean and needn't be a level. Weight in a distant band can pull a mark far out, and the centre too.", "Densities of states are of both spins, and are converged to about 5%, except beside narrow peaks and in dips. Those at the Fermi level are averaged over about 0.1 eV, so beside a steep edge they take in its tail.", "The rest of the states lies in shells that aren't named, such as most elements' outer s, or in no orbital, as between the atoms. Most metals' empty p shells aren't projected on, so their neighbours' counts and shares take in part of that weight.", "The d shell of Y is wide enough to take in part of the neighbours' states, so its weight in the filled states and at the Fermi level can be too high.", "These states are calculated without spin–orbit coupling, which would split Sb 5p."], "structure": {"cell": {"a": 8.741, "c": 6.398}, "sites": [["Y", "3f", 0.2449, 0, 0], ["Y", "3g", 0.7561, 0, 0.5], ["Y", "4h", "1/3", "2/3", 0.243], ["Ge", "3f", 0.6124, 0, 0], ["Sb", "3g", 0.3929, 0, 0.5]], "relaxed_in": "r²SCAN", "starting_structure": "a calculated one from the Alexandria database"}, "values": {"filled_shells": {"Y 4d": {"electrons_per_atom": 2.1, "centre_eV": -1.95, "lower_mark_eV": null, "upper_mark_eV": -0.3}, "Ge 4s": {"electrons_per_atom": 1.4, "centre_eV": -8.43, "lower_mark_eV": -8.7, "upper_mark_eV": -7.1}, "Ge 4p": {"electrons_per_atom": 3.2, "centre_eV": -2.21, "lower_mark_eV": -4.0, "upper_mark_eV": -1.4}, "Sb 5s": {"electrons_per_atom": 1.4, "centre_eV": -10.15, "lower_mark_eV": -10.5, "upper_mark_eV": -8.6}, "Sb 5p": {"electrons_per_atom": 3.7, "centre_eV": -3.36, "lower_mark_eV": -4.5, "upper_mark_eV": -1.9}}, "states_at_the_fermi_level_per_eV_per_atom": 0.62, "mean_states_per_eV_per_atom_in_ranges_from_the_fermi_level": {"−1.5 to 0 eV": 0.45, "−0.3 to 0 eV": 0.53, "0 to 0.3 eV": 0.82, "0 to 1.5 eV": 0.79}, "shares_at_the_fermi_level_percent": {"Y 4d": 89, "Ge 4p": 2, "Sb 5p": 2, "the rest": 6}, "states_at_the_fermi_level_per_eV_per_atom_of_its_element": {"Y 4d": 0.89, "Ge 4s": 0.005, "Ge 4p": 0.081, "Sb 5s": 0.006, "Sb 5p": 0.064}}, "ground_state": {"method": "r²SCAN", "program": "our DFT code", "energy_above_hull_meV_per_atom": 28, "magnetic_order": "none"}, "notes_on_the_results": {"notes": ["Part of Y 4d lies far down, among the s bands, which pull its lower mark down to −6.3 eV, so that isn't given as a value.", "Within 1.5 eV of the Fermi level the density of states, per eV and atom and averaged over about 0.1 eV, is highest (1.17) at the lower end of that range. Within 1.5 eV of the Fermi level it is lowest (0.069) at −1.10 eV."]}, "run_times": {"this_property": ["Our DFT code, r²SCAN single point with density of states (16 atoms, 150 k-points, 891-point k-mesh for the density of states): 81 s on 16 vCPUs (AMD EPYC)."]}}